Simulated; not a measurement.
{"film": "amorphous InGaZnO₄ of low density (5.24 g/cm³)", "defect": "one H in an oxygen vacancy", "series": "Single H atoms in oxygen vacancies in amorphous InGaZnO₄ of low density (5.24 g/cm³), from site to site", "method": "Plane-wave PAW DFT in our DFT code, at the one k-point (¼, ¼, ¼) and at the film's own fixed lattice. r²SCAN found the structures, with the middle of a smooth cutoff at 330 eV in the searches and then at 540 eV. HSE06, DD-PBE0 and HISS are single points at those structures, at 510 eV. DD-PBE0 has 1/ε∞ = 0.307 of exact exchange, by the film's calculated ε∞, and HISS is a double range-separated hybrid. An even number of electrons was relaxed without spin, and then tested for a lower magnetic state in r²SCAN, but in the hybrids only at saddles with a narrow gap. \"HSE06, relaxed\" is no single point, but has each structure converged again in HSE06. At each charge DFT relaxed starting structures about the site, and for a full shell that stayed there a learned potential proposed more. The lowest form at the site was taken, which needn't be the lowest in the cell. Where hops were searched, it then settled, step by step, into any lower minimum that it reaches with its electrons kept, either over less than 0.2 eV or, if that minimum is no hop away, by a way no higher than its lowest hop. Values are for the settled form unless they say otherwise. Only forms with the H on metal were searched, and a hydroxyl beside trapped electrons may lie lower. Further electrons count as the defect's if a metal within 4.2 Å of the H has a good share of them, so their trap may be a new bond beside it. Some starts at −1 moved metals or an O by 1 to 3 Å to make room for one, and how fast such a form arises is unknown. The learned potential followed up only the first round of those starts, and only where that gave a new or lower form. A formation energy has the Fermi level at the conduction edge, counts O from ½O₂ and H from ½H₂ at rest, and has Kumagai and Oba's correction for a charge's images. A level (q/q′) is the Fermi level at which those charges tie. Levels are counted from the same method's conduction edge in the perfect cell, with its atoms at rest, so a negative one is in the gap and a positive one in the band. That edge is at Γ, from a 2×2×2 mesh. Electrons that spread over more than a quarter of the atoms are the band's, and give no value. Atoms' shares and charges, lengths and harmonic wavenumbers are r²SCAN's. A free energy adds the ideal gas and three modes for each atom that comes or goes, and no other change in the film's vibrations or edges. To see whether the glass itself had relaxed, each full shell's form was undone, with any missing O put back in the best of up to 25 holes. A form one hop away wasn't, and may include such a gain. It's the end of one of the lowest few hops, and others may end lower. In, Ga and Zn count as bonded to O within 2.65, 2.35 and 2.5 Å, and to H within 2.45, 2.2 and 2.25. A bond to O is broken or made if it passes that by 0.15 Å on both sides. Coordinates are in Å from the O, the vacant site, the H or the middle of two H.", "film's_making": "The film is modelled by 8 cubic, periodic and stoichiometric cells of 168 atoms, with no surface and no hydrogen of their own. A learned potential cooled each from a melt, at 10 K/ps from 1,900 to 700 K, in a swollen box that it then released, which left it less dense, with wider voids. r²SCAN relaxed the cells to zero pressure, though a cube keeps a shear stress of about 1 GPa, and aged them: it put a vacancy (neutral, and +2) or a proton at each O, or a hydride beside each metal atom, relaxed, undid that and relaxed again, and kept any form that was over 0.04 eV lower with no O–O or metal–metal bond. A wider search can still find lower ones. A sputtered or ALD film isn't made so, and its structure may differ.", "known_errors": "At 34 sites r²SCAN's search was repeated with twice the effort and another seed. Of their 60 forms, 49 kept their energy within 0.05 eV. Seven came out lower, by up to 0.4 eV (about 30% of r²SCAN's gap), and four higher, by up to 0.75. Forms in five compositions were relaxed again in cells eight times as large, in r²SCAN at the lower cutoff and with no new search. Some bare vacancies then gave their electrons to the band, and fell by 0.4 to 1.5 eV (30% of r²SCAN's gap or more), so the small cell can hold forms that a film wouldn't. They were all three neutral ones whose filled level lay within 0.3 eV of the conduction edge, three of 13 from there to 0.7, and seven of nine at +1 within 0.6, but none of 13 deeper forms. With electrons kept at the defect, 39 levels moved by 0.05 eV (root mean square; 4% of that gap), and 81 formation energies by 0.06, but 20 others, in which more than five atoms move over 0.5 Å, by 0.18 (15%). At the same structures, 16 r²SCAN levels differed in VASP by 0.04 eV, and 40 formation energies by 0.07 (root mean squares; 3 and 5% of the gap). From each method's conduction edge, 29 levels lay on average 0.57 eV higher in r²SCAN than in the RPA with G₀W₀'s edge, and 0.40 higher in HSE06 (19 and 14% of G₀W₀'s gap). DD-PBE0's and HISS's differed from the RPA's by 2 and 5% of it (root mean squares), though their gaps are 17% wider. Those tests were made before starts that rearrange the film were added at −1. With about twice the starts, that form's energy then stayed within 0.05 eV at 11 of 16 sites, fell at two, by up to 0.7 eV (about half of r²SCAN's gap), and rose at three, by up to 0.5. In cells eight times as large, 20 forms with two electrons trapped beside one H were relaxed again too. Five of the nine whose filled level lay over r²SCAN's conduction edge or within 0.3 eV of it gave them to the band, but none of 11 deeper ones. With their electrons kept, their levels moved by 0.05 eV (root mean square; 3% of r²SCAN's gap). ", "lab_check": "We found no measured thermodynamic level or formation energy of this defect in an amorphous film, so those and their trends with composition are unchecked. In crystalline ZnO, r²SCAN makes H on an O site a shallow donor, as is observed. Five of hydrogen's harmonic wavenumbers in crystalline ZnO and In₂O₃ were 5.3% from measured ones in r²SCAN (root mean square, with the stretches' anharmonicity taken out), which just misses our bar of 5%. This defect's two were 8% low and 5% high. HSE06's gap of amorphous InGaZnO₄ is 21% under measured ones, and DD-PBE0's and HISS's are 8 to 9% over.", "cell": {"atoms": "In24 Ga24 Zn24 O96", "side_Å": 13.34, "film's_density_g/cm³": 5.24}, "site": "cell 8, site 117 (InZn2), an O that was chosen at random, apart from its cell's others", "that_O_in_the_perfect_film": {"its_metals_(and_how_many_O_each_has)": "Zn at 1.86 Å (3 O), Zn at 1.89 Å (4 O), In at 2.05 Å (5 O)", "Bader_charge_e": -1.25, "electron's_potential_energy_over_the_mean_at_O_eV": 0.27, "atoms_within_3.5_Å_xyz": "O 0.00 0.00 0.00; Zn -1.29 -0.92 0.96; Zn -0.50 1.81 -0.19; In 1.43 -1.17 -0.88; O 2.59 0.68 -1.59; O 0.83 -3.08 -0.06; O 0.87 2.80 -1.27; O -2.01 -2.57 0.17; O -2.78 1.66 -0.52; O 3.11 -1.02 0.41; O -2.55 -0.74 -2.06; O -2.55 -0.25 2.18"}, "cell's_gap_eV": {"r²SCAN": 1.46, "HSE06": 2.59, "DD-PBE0": 3.84, "HISS": 3.47, "HSE06, relaxed": 2.65}, "calculated_static_permittivity_in_the_correction": 10.0, "charges": [{"charge": "+1", "starting_structures": "28", "hydrogen_is": "H on metal", "hydrogen": [{"nearest_O_Å": 2.728, "its_metals": "Zn at 1.85 Å (3 O), In at 1.86 Å (4 O)", "Bader_charge_e": -0.41}], "from_the_chosen_site_Å": 0.57, "film's_change": {"furthest_move": "In by 1.55 Å", "move_over_0.5_Å": "3 In, 3 Zn and 9 O", "bonds_broken": "2 In–O and 4 Zn–O", "bonds_made": "5 In–O, 1 Ga–O and 5 Zn–O"}, "atoms_within_3.5_Å_xyz": "H 0.00 0.00 0.00; Zn -0.73 1.70 0.05; In 1.37 -1.17 -0.49; O 0.75 2.44 -0.95; Zn -1.17 -2.33 1.01; O -2.41 -1.06 -1.37; O 0.61 -2.84 0.65; O 2.69 0.58 -1.20; O -2.72 1.57 -0.26; O -2.38 -1.15 1.86; O 3.13 -1.18 0.67; Zn -3.30 0.34 1.11", "H's_wavenumbers_cm⁻¹": [1350, 739, 498], "formation_energy_eV": {"r²SCAN": 2.89, "HSE06": 3.23, "DD-PBE0": 3.85, "HISS": 4.01, "HSE06, relaxed": 3.29}, "of_which_the_images'_correction_in_r²SCAN_eV": 0.12, "to_add_for_a_free_energy_eV": {"note": "Those two gases can't be in equilibrium together. In H₂, water sets a far lower potential for O, which wasn't calculated."}}, {"charge": "0", "starting_structures": "11, of which 5 gave electrons to the conduction band", "hydrogen_is": "H on metal", "hydrogen": [{"nearest_O_Å": 2.872, "its_metals": "Zn at 1.68 Å (3 O), Zn at 1.68 Å (3 O)", "Bader_charge_e": -0.4}], "trapped_electrons": {"of_the_highest_filled_level": "In with 3 O has 30% (and gains 0.53 e), Zn with 3 O has 4% (and gains 0.12 e)", "closest_of_those_metals": "In–Zn at 2.98 Å, against 3.30 in the perfect film"}, "from_the_chosen_site_Å": 0.45, "film's_change": {"furthest_move": "Zn by 0.67 Å", "move_over_0.5_Å": "1 Zn and 3 O", "bonds_broken": "1 In–O and 2 Zn–O", "bonds_made": "1 In–O, 1 Ga–O and 2 Zn–O"}, "trapped_electrons'_Kohn–Sham_level_eV": {"r²SCAN": -0.05, "HSE06": -0.55, "DD-PBE0": -1.59, "HISS": -0.98, "HSE06, relaxed": -0.49}, "formation_energy_eV": {"r²SCAN": 3.88, "HSE06": 3.86, "DD-PBE0": 3.91, "HISS": 4.14, "HSE06, relaxed": 3.86}}, {"charge": "−1", "starting_structures": "66, of which 25 gave electrons to the conduction band and 6 trapped their charge elsewhere in the film", "hydrogen_is": "H on metal", "hydrogen": [{"nearest_O_Å": 2.772, "its_metals": "Zn at 1.57 Å (2 O), In at 2.09 Å (4 O)", "Bader_charge_e": -0.41}], "trapped_electrons": {"of_the_highest_filled_level": "Zn with 2 O has 14% (and gains 0.40 e), Zn with 3 O has 12% (and gains 0.32 e), In with 4 O has 12% (and gains 0.47 e)", "closest_of_those_metals": "Zn–Zn at 2.56 Å, against 3.01 in the perfect film"}, "from_the_chosen_site_Å": 0.78, "film's_change": {"furthest_move": "O by 3.45 Å", "move_over_0.5_Å": "7 O, 1 Zn and 3 In", "bonds_broken": "4 In–O and 3 Zn–O", "bonds_made": "6 In–O and 1 Zn–O"}, "atoms_within_3.5_Å_xyz": "H 0.00 0.00 0.00; Zn -1.49 -0.46 0.20; In 0.95 -0.88 -1.64; Zn -0.43 2.07 -1.74; O -0.24 0.47 -2.72; O 2.71 -0.57 -0.53; O 0.65 -2.77 -0.82; O -2.18 -2.17 -0.48; O -2.93 0.20 1.18; O -1.31 3.12 -0.43", "H's_wavenumbers_cm⁻¹": [1687, 827, 551], "trapped_electrons'_Kohn–Sham_level_eV": {"r²SCAN": -0.48, "HSE06": -1.12, "DD-PBE0": -2.2, "HISS": -1.64, "HSE06, relaxed": -1.17}, "formation_energy_eV": {"r²SCAN": 4.14, "HSE06": 4.01, "DD-PBE0": 3.63, "HISS": 4.16, "HSE06, relaxed": 3.96}, "of_which_the_images'_correction_in_r²SCAN_eV": 0.08, "to_add_for_a_free_energy_eV": {"note": "Those two gases can't be in equilibrium together. In H₂, water sets a far lower potential for O, which wasn't calculated."}}], "level_(+1/−1)_from_the_conduction_edge_eV": {"r²SCAN": 0.63, "HSE06": 0.39, "DD-PBE0": -0.11, "HISS": 0.08, "HSE06, relaxed": 0.33}, "stable_charge_at_the_conduction_edge,_before_any_hop": {"r²SCAN": "+1", "HSE06": "+1", "DD-PBE0": "−1", "HISS": "+1", "HSE06, relaxed": "+1"}, "those_methods_agree_on_it": false, "formation_energy_of_this_site's_vacancy_with_no_H,_before_any_settling_elsewhere,_by_charge_eV": {"+2": {"r²SCAN": 3.26, "HSE06": 3.74, "DD-PBE0": 4.92, "HISS": 4.98, "HSE06, relaxed": 3.83}, "0": {"r²SCAN": 3.26, "HSE06": 3.21, "DD-PBE0": 3.3, "HISS": 3.62, "HSE06, relaxed": 3.22}}, "energy_of_filling_it_from_H₂,_for_each_H,_with_electrons_at_the_conduction_edge_eV": {"from charge 0 to +1": {"r²SCAN": -0.38, "HSE06": 0.02, "DD-PBE0": 0.55, "HISS": 0.39, "HSE06, relaxed": 0.08}, "from charge +2 to +1": {"r²SCAN": -0.38, "HSE06": -0.51, "DD-PBE0": -1.07, "HISS": -0.97, "HSE06, relaxed": -0.53}}, "notes": ["At charge +1, the film doesn't go back once the defect is undone, but in r²SCAN stays 0.47 eV over where it began.", "At charge 0, in r²SCAN, HSE06 and relaxed HSE06, the highest filled level lies over the conduction edge or within 0.6 eV of it, so in a larger cell the band may take its electrons.", "At charge −1, a start whose charge was trapped further off, and so doesn't count as this defect's, lay 0.4 eV lower in the search."], "note_on_the_runs": "A run of rough relaxations has up to four, with the time of all and the steps of the longest.", "run_times": ["rough r²SCAN relaxations of a search, in our DFT code, 20 runs (168 atoms): 48 to 691 s each on 8 vCPUs (AMD EPYC, Intel Xeon).", "relaxations with a learned potential, and not DFT, 2 runs (168 atoms): 6 s each on one shared H100.", "rough r²SCAN relaxations of a search, in our DFT code, 33 runs (168 atoms): 138 to 1,516 s each on 4 vCPUs (AMD EPYC, Intel Xeon).", "r²SCAN relaxation and single point, in our DFT code, 6 runs (168 atoms): 168 to 438 s each on 8 vCPUs (AMD EPYC).", "single points in HSE06, DD-PBE0, HISS, with the search for lower states, in our DFT code, 2 runs (168 atoms): 45 to 49 s each on one H200.", "HSE06 relaxation and single point, in our DFT code, 2 runs (168 atoms): 22 to 29 s each on one H200.", "r²SCAN force constants by finite differences, in our DFT code, 3 runs (168 atoms): 244 to 331 s each on 8 vCPUs (AMD EPYC, Intel Xeon).", "single points in HSE06, DD-PBE0, HISS, with the search for lower states, in our DFT code, 2 runs (168 atoms): 42 to 91 s each on one H100.", "HSE06 relaxation and single point, in our DFT code, 2 runs (168 atoms): 24 to 49 s each on one H100.", "the molecule O₂ in each method, in our DFT code (2 atoms): 46 s on one H200.", "the molecule H₂ in each method, in our DFT code (2 atoms): 47 s on one H200.", "single points in r²SCAN, HSE06, DD-PBE0, HISS, with the search for lower states, in our DFT code (168 atoms): 135 s on one H200.", "single points in HSE06, with the search for lower states, in our DFT code (168 atoms): 37 s on one H200."]}